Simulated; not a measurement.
{"material": "Al₃Sc(111) on Hf-ended HfB₂(0001) (aluminium diboride structure)", "family": "metal films on borides", "design": {"metal": "Al3Sc(111)", "substrate": "HfB2(0001):Hf"}, "interface": "Al₃Sc(111) on Hf-ended HfB₂(0001) (aluminium diboride structure)", "metal_structure": "L1₂", "model": "A clean film on a clean face, at 0 K. It is strained to a common cell with at least six of its atoms to a layer, and never to a smaller one or a multiple of that, even where the two lattices match, so it usually meets the face at many different sites. The work of adhesion is the work to part them, or twice the metal's surface energy if that is less. The contact angle follows from it by the Young–Dupré equation.", "method": "r²SCAN+rVV10 with PAW at 450 eV, in the DFT code. The learned potential PET-MAD searched for the face's reconstruction and the film's placing, and DFT relaxed the lowest that it found, with the ceramic's lower half held and the film's outer layers rigid. There is no dipole correction. Each material's crystal and surface energy, and an insulator's band edges, were calculated once beforehand, and aren't among this design's timed runs.", "check_against_measurements": {"summary": "The work of adhesion was compared with published wetting, mostly read at second hand (Samsonov 1973, Passerone 2006 and 2007, and others). Nearly all is of liquid drops, whose works were divided by 0.78, the median ratio of the liquids' measured tensions to the calculated surface energies. On 18 pairs, changes were 1.21 J/m² off, against 1.36 for predicting none. All 18 were calculated to wet fully, though 13 were measured at over 90°, perhaps on oxidised faces. Each value is then twice the metal's surface energy, whatever the substrate. With one disputed pair, Cu on TiB₂, the method is no better than predicting no change. The height is unchecked. Those pairs are all on TiB₂, ZrB₂ and HfB₂, so the other borides are unchecked, as are films of Sb, Bi and compounds.", "properties": {"work of adhesion": {"bar": "missed, with an error in a change of 1.21 J/m² where at most 0.45 was allowed, and 55% of signs right where 80% were needed", "least_change_taken_as_resolved": "1.3 J/m²"}}}, "warnings": ["The film is perfectly ordered, and none of its elements is let gather at a face. Its contact angle is only formal."], "work_of_adhesion_J_per_m2": 3.0, "work_to_part_J_per_m2": 3.6, "work_to_part_before_sides_relax_J_per_m2": 3.78, "work_to_part_by_PET_MAD_J_per_m2": 3.6, "given_back_as_sides_relax_J_per_m2": {"film": 0.16, "ceramic": 0.02}, "contact_angle_degrees": 0, "metal_surface_energy_J_per_m2": 1.5, "ceramic_surface_energy_mean_of_both_faces_J_per_m2": 4.41, "first_layer_above_highest_ceramic_atom_angstrom": 2.53, "first_layer_to_nearest_ceramic_atom": {"Al–Hf": {"least_angstrom": 2.77, "mean_angstrom": 2.82, "film_atoms": 12, "film_atoms_near_the_least": 12, "near_means_within_angstrom": 0.35}, "Al–B": {"least_angstrom": 4.08, "mean_angstrom": 4.25, "film_atoms": 12, "film_atoms_near_the_least": 12, "near_means_within_angstrom": 0.35}, "Sc–Hf": {"least_angstrom": 2.84, "mean_angstrom": 3.06, "film_atoms": 4, "film_atoms_near_the_least": 4, "near_means_within_angstrom": 0.35}, "Sc–B": {"least_angstrom": 4.48, "mean_angstrom": 4.56, "film_atoms": 4, "film_atoms_near_the_least": 4, "near_means_within_angstrom": 0.35}}, "in_the_top_angstrom_of_a_cell_of_the_bare_face": "1 Hf", "area_angstrom2": 110.5, "film_principal_strains": [-0.0212, -0.0212], "angle_as_laid_between_film_shortest_in_plane_bond_and_face_shortest_repeat_degrees": 13.9, "k_mesh": [3, 3, 1], "crystals": ["Al₃Sc is indexed in Pm-3m, with a = 4.079 Å, as DFT relaxed it. It started from the Materials Project's entry mp-2121, which PET-MAD relaxed first."], "structure_relaxed_by_PET_MAD": {"cell_angstrom": [[-10.963, 2.713, 0.0], [-7.831, -8.138, 0.0], [0.0, 0.0, 29.288]], "elements": ["Hf", "Hf", "Hf", "Hf", "Hf", "Hf", "Hf", "Hf", "Hf", "Hf", "Hf", "Hf", "Hf", "B", "B", "B", "B", "B", "B", "B", "B", "B", "B", "B", "B", "B", "B", "B", "B", "B", "B", "B", "B", "B", "B", "B", "B", "B", "B", "Hf", "Hf", "Hf", "Hf", "Hf", "Hf", "Hf", "Hf", "Hf", "Hf", "Hf", "Hf", "Hf", "B", "B", "B", "B", "B", "B", "B", "B", "B", "B", "B", "B", "B", "B", "B", "B", "B", "B", "B", "B", "B", "B", "B", "B", "B", "B", "Hf", "Hf", "Hf", "Hf", "Hf", "Hf", "Hf", "Hf", "Hf", "Hf", "Hf", "Hf", "Hf", "B", "B", "B", "B", "B", "B", "B", "B", "B", "B", "B", "B", "B", "B", "B", "B", "B", "B", "B", "B", "B", "B", "B", "B", "B", "B", "Al", "Al", "Al", "Al", "Al", "Al", "Al", "Al", "Al", "Al", "Al", "Al", "Sc", "Sc", "Sc", "Sc", "Al", "Al", "Al", "Al", "Al", "Al", "Al", "Al", "Al", "Al", "Al", "Al", "Sc", "Sc", "Sc", "Sc", "Al", "Al", "Al", "Al", "Al", "Al", "Al", "Al", "Al", "Al", "Al", "Al", "Sc", "Sc", "Sc", "Sc", "Al", "Al", "Al", "Al", "Al", "Al", "Al", "Al", "Al", "Al", "Al", "Al", "Sc", "Sc", "Sc", "Sc"], "positions_angstrom": [[-15.631, -5.359, 14.094], [-14.093, -2.682, 14.032], [-12.491, -0.047, 14.098], [-12.547, -5.428, 14.037], [-10.95, -2.716, 14.033], [-9.337, 0.011, 14.084], [-9.462, -5.428, 14.102], [-7.853, -2.69, 14.054], [-6.243, 0.016, 14.05], [-6.301, -5.369, 14.086], [-4.701, -2.726, 14.053], [-3.152, -0.051, 14.088], [-10.956, 2.712, 13.99], [-7.824, 0.926, 12.367], [-14.101, -4.507, 12.348], [-12.519, -1.803, 12.346], [-4.696, 0.899, 12.355], [-10.969, -4.526, 12.348], [-9.391, -1.798, 12.352], [-9.411, -7.239, 12.372], [-7.85, -4.52, 12.37], [-6.265, -1.804, 12.364], [-17.228, -4.499, 12.371], [-4.708, -4.512, 12.354], [-3.12, -1.817, 12.367], [-10.947, 0.9, 12.37], [-14.098, -6.319, 12.353], [-12.53, -3.613, 12.355], [-10.947, -0.896, 12.364], [-10.968, -6.344, 12.367], [-9.403, -3.619, 12.354], [-7.825, -0.89, 12.353], [-7.847, -6.318, 12.374], [-6.279, -3.611, 12.355], [-4.694, -0.912, 12.354], [-15.675, -3.599, 12.366], [-14.089, -0.9, 12.352], [-1.565, -0.919, 12.371], [-9.381, 1.821, 12.371], [-15.664, -5.417, 10.625], [-14.099, -2.707, 10.618], [-12.525, 0.003, 10.624], [-12.53, -5.425, 10.618], [-10.962, -2.709, 10.618], [-9.393, 0.008, 10.626], [-9.401, -5.426, 10.626], [-7.833, -2.71, 10.62], [-6.265, 0.005, 10.62], [-6.272, -5.42, 10.627], [-4.699, -2.71, 10.62], [-3.131, -0.002, 10.627], [-0.0, 0.003, 10.637], [-7.831, 0.904, 8.891], [-14.096, -4.521, 8.891], [-12.529, -1.808, 8.891], [-4.698, 0.904, 8.891], [-10.963, -4.521, 8.891], [-9.397, -1.808, 8.891], [-9.397, -7.234, 8.891], [-7.831, -4.521, 8.891], [-6.265, -1.808, 8.891], [-17.228, -4.521, 8.891], [-4.698, -4.521, 8.891], [-3.132, -1.808, 8.891], [-10.963, 0.904, 8.891], [-14.096, -6.33, 8.891], [-12.529, -3.617, 8.891], [-10.963, -0.904, 8.891], [-10.963, -6.33, 8.891], [-9.397, -3.617, 8.891], [-7.831, -0.904, 8.891], [-7.831, -6.33, 8.891], [-6.265, -3.617, 8.891], [-4.698, -0.904, 8.891], [-15.662, -3.617, 8.891], [-14.096, -0.904, 8.891], [-1.566, -0.904, 8.891], [-9.397, 1.808, 8.891], [-15.662, -5.425, 7.114], [-14.096, -2.713, 7.114], [-12.529, 0.0, 7.114], [-12.529, -5.425, 7.114], [-10.963, -2.713, 7.114], [-9.397, -0.0, 7.114], [-9.397, -5.425, 7.114], [-7.831, -2.713, 7.114], [-6.265, 0.0, 7.114], [-6.265, -5.425, 7.114], [-4.698, -2.713, 7.114], [-3.132, 0.0, 7.114], [0.0, 0.0, 7.114], [-7.83, 0.905, 5.5], [-14.095, -4.521, 5.5], [-12.529, -1.808, 5.5], [-4.698, 0.905, 5.5], [-10.962, -4.521, 5.5], [-9.396, -1.808, 5.5], [-9.396, -7.234, 5.5], [-7.83, -4.521, 5.5], [-6.264, -1.808, 5.5], [-17.227, -4.521, 5.5], [-4.698, -4.521, 5.5], [-3.132, -1.808, 5.5], [-10.962, 0.905, 5.5], [-14.096, -6.33, 5.5], [-12.53, -3.617, 5.5], [-10.964, -0.905, 5.5], [-10.964, -6.33, 5.5], [-9.398, -3.617, 5.5], [-7.832, -0.905, 5.5], [-7.832, -6.33, 5.5], [-6.265, -3.617, 5.5], [-4.699, -0.905, 5.5], [-15.662, -3.617, 5.5], [-14.096, -0.905, 5.5], [-1.567, -0.905, 5.5], [-9.398, 1.808, 5.5], [-16.179, -6.315, 16.617], [-20.109, -10.149, 16.459], [-21.474, -4.426, 16.651], [-25.37, -8.789, 16.492], [-16.676, -3.581, 16.673], [-20.951, -7.226, 16.603], [-22.288, -1.882, 16.465], [-26.3, -6.154, 16.488], [-14.054, -4.139, 16.464], [-18.33, -8.142, 16.648], [-19.354, -2.616, 16.633], [-23.571, -6.664, 16.483], [-18.838, -5.372, 16.838], [-22.738, -9.48, 16.745], [-24.295, -4.034, 16.746], [-28.221, -8.079, 16.746], [-19.253, -6.973, 19.069], [-15.279, -2.926, 19.043], [-24.709, -5.626, 19.022], [-20.762, -1.544, 19.019], [-19.988, -4.213, 19.072], [-23.918, -8.3, 19.014], [-14.53, -5.623, 19.016], [-18.468, -9.68, 19.033], [-17.232, -4.963, 19.072], [-21.177, -8.981, 19.019], [-22.725, -3.542, 19.037], [-26.63, -7.649, 19.021], [-21.977, -6.235, 19.04], [-17.985, -2.226, 19.053], [-16.509, -7.69, 19.045], [-12.56, -3.573, 19.018], [-18.432, -3.799, 21.433], [-22.347, -7.868, 21.433], [-23.913, -2.443, 21.433], [-27.829, -6.512, 21.433], [-17.649, -6.512, 21.433], [-21.564, -10.581, 21.433], [-23.13, -5.156, 21.433], [-27.046, -9.225, 21.433], [-20.389, -5.834, 21.433], [-24.305, -9.903, 21.433], [-25.871, -4.477, 21.433], [-29.786, -8.546, 21.433], [-15.691, -4.477, 21.433], [-19.606, -8.546, 21.433], [-21.172, -3.121, 21.433], [-25.088, -7.19, 21.433], [-16.082, -6.06, 23.788], [-19.998, -10.129, 23.788], [-21.564, -4.703, 23.788], [-25.48, -8.772, 23.788], [-16.866, -3.347, 23.788], [-20.781, -7.416, 23.788], [-22.347, -1.991, 23.788], [-26.263, -6.06, 23.788], [-14.125, -4.025, 23.788], [-18.04, -8.094, 23.788], [-19.606, -2.669, 23.788], [-23.522, -6.738, 23.788], [-18.823, -5.382, 23.788], [-22.739, -9.451, 23.788], [-24.305, -4.025, 23.788], [-28.22, -8.094, 23.788]]}, "structure_relaxed_by_DFT": {"cell_angstrom": [[-10.963, 2.713, 0.0], [-7.831, -8.138, 0.0], [0.0, 0.0, 29.288]], "elements": ["Hf", "Hf", "Hf", "Hf", "Hf", "Hf", "Hf", "Hf", "Hf", "Hf", "Hf", "Hf", "Hf", "B", "B", "B", "B", "B", "B", "B", "B", "B", "B", "B", "B", "B", "B", "B", "B", "B", "B", "B", "B", "B", "B", "B", "B", "B", "B", "Hf", "Hf", "Hf", "Hf", "Hf", "Hf", "Hf", "Hf", "Hf", "Hf", "Hf", "Hf", "Hf", "B", "B", "B", "B", "B", "B", "B", "B", "B", "B", "B", "B", "B", "B", "B", "B", "B", "B", "B", "B", "B", "B", "B", "B", "B", "B", "Hf", "Hf", "Hf", "Hf", "Hf", "Hf", "Hf", "Hf", "Hf", "Hf", "Hf", "Hf", "Hf", "B", "B", "B", "B", "B", "B", "B", "B", "B", "B", "B", "B", "B", "B", "B", "B", "B", "B", "B", "B", "B", "B", "B", "B", "B", "B", "Al", "Al", "Al", "Al", "Al", "Al", "Al", "Al", "Al", "Al", "Al", "Al", "Sc", "Sc", "Sc", "Sc", "Al", "Al", "Al", "Al", "Al", "Al", "Al", "Al", "Al", "Al", "Al", "Al", "Sc", "Sc", "Sc", "Sc", "Al", "Al", "Al", "Al", "Al", "Al", "Al", "Al", "Al", "Al", "Al", "Al", "Sc", "Sc", "Sc", "Sc", "Al", "Al", "Al", "Al", "Al", "Al", "Al", "Al", "Al", "Al", "Al", "Al", "Sc", "Sc", "Sc", "Sc"], "positions_angstrom": [[-15.639, -5.372, 14.092], [-14.093, -2.679, 14.026], [-12.5, -0.045, 14.091], [-12.56, -5.432, 14.029], [-10.947, -2.73, 14.026], [-9.348, 0.005, 14.087], [-9.458, -5.429, 14.092], [-7.856, -2.691, 14.05], [-6.241, 0.01, 14.048], [-6.296, -5.378, 14.088], [-4.709, -2.736, 14.048], [-3.158, -0.046, 14.086], [-10.964, 2.71, 14.004], [-7.829, 0.919, 12.382], [-14.105, -4.511, 12.362], [-12.521, -1.805, 12.361], [-4.697, 0.897, 12.37], [-10.97, -4.531, 12.362], [-9.394, -1.801, 12.369], [-9.408, -7.242, 12.38], [-7.847, -4.524, 12.383], [-6.268, -1.807, 12.381], [-17.233, -4.507, 12.381], [-4.71, -4.518, 12.369], [-3.124, -1.817, 12.382], [-10.952, 0.901, 12.38], [-14.102, -6.323, 12.368], [-12.532, -3.616, 12.372], [-10.95, -0.9, 12.38], [-10.97, -6.344, 12.38], [-9.401, -3.623, 12.369], [-7.827, -0.892, 12.37], [-7.844, -6.326, 12.382], [-6.28, -3.616, 12.371], [-4.694, -0.913, 12.369], [-15.675, -3.604, 12.38], [-14.091, -0.9, 12.368], [-1.565, -0.914, 12.38], [-9.39, 1.818, 12.381], [-15.665, -5.42, 10.643], [-14.098, -2.713, 10.642], [-12.526, 0.001, 10.642], [-12.529, -5.426, 10.642], [-10.964, -2.71, 10.642], [-9.394, 0.004, 10.644], [-9.4, -5.429, 10.643], [-7.83, -2.712, 10.644], [-6.267, -0.0, 10.644], [-6.271, -5.424, 10.644], [-4.7, -2.71, 10.644], [-3.132, -0.004, 10.644], [-0.001, 0.001, 10.649], [-7.831, 0.904, 8.891], [-14.096, -4.521, 8.891], [-12.529, -1.808, 8.891], [-4.698, 0.904, 8.891], [-10.963, -4.521, 8.891], [-9.397, -1.808, 8.891], [-9.397, -7.234, 8.891], [-7.831, -4.521, 8.891], [-6.265, -1.808, 8.891], [-17.228, -4.521, 8.891], [-4.698, -4.521, 8.891], [-3.132, -1.808, 8.891], [-10.963, 0.904, 8.891], [-14.096, -6.33, 8.891], [-12.529, -3.617, 8.891], [-10.963, -0.904, 8.891], [-10.963, -6.33, 8.891], [-9.397, -3.617, 8.891], [-7.831, -0.904, 8.891], [-7.831, -6.33, 8.891], [-6.265, -3.617, 8.891], [-4.698, -0.904, 8.891], [-15.662, -3.617, 8.891], [-14.096, -0.904, 8.891], [-1.566, -0.904, 8.891], [-9.397, 1.808, 8.891], [-15.662, -5.425, 7.114], [-14.096, -2.713, 7.114], [-12.529, 0.0, 7.114], [-12.529, -5.425, 7.114], [-10.963, -2.713, 7.114], [-9.397, 0.0, 7.114], [-9.397, -5.425, 7.114], [-7.831, -2.713, 7.114], [-6.265, 0.0, 7.114], [-6.265, -5.425, 7.114], [-4.698, -2.713, 7.114], [-3.132, 0.0, 7.114], [0.0, 0.0, 7.114], [-7.83, 0.905, 5.5], [-14.095, -4.521, 5.5], [-12.529, -1.808, 5.5], [-4.698, 0.905, 5.5], [-10.962, -4.521, 5.5], [-9.396, -1.808, 5.5], [-9.396, -7.234, 5.5], [-7.83, -4.521, 5.5], [-6.264, -1.808, 5.5], [-17.227, -4.521, 5.5], [-4.698, -4.521, 5.5], [-3.132, -1.808, 5.5], [-10.962, 0.905, 5.5], [-14.096, -6.33, 5.5], [-12.53, -3.617, 5.5], [-10.964, -0.905, 5.5], [-10.964, -6.33, 5.5], [-9.398, -3.617, 5.5], [-7.832, -0.905, 5.5], [-7.832, -6.33, 5.5], [-6.265, -3.617, 5.5], [-4.699, -0.905, 5.5], [-15.662, -3.617, 5.5], [-14.096, -0.905, 5.5], [-1.567, -0.905, 5.5], [-9.398, 1.808, 5.5], [-16.142, -6.302, 16.653], [-20.109, -10.169, 16.427], [-21.464, -4.437, 16.677], [-25.358, -8.791, 16.487], [-16.664, -3.578, 16.698], [-20.939, -7.258, 16.636], [-22.289, -1.884, 16.432], [-26.301, -6.167, 16.485], [-14.032, -4.148, 16.435], [-18.318, -8.156, 16.684], [-19.366, -2.614, 16.65], [-23.569, -6.669, 16.478], [-18.817, -5.384, 16.848], [-22.726, -9.489, 16.762], [-24.284, -4.04, 16.763], [-28.221, -8.091, 16.763], [-19.245, -6.962, 19.101], [-15.267, -2.924, 19.085], [-24.71, -5.635, 19.056], [-20.757, -1.547, 19.056], [-19.969, -4.234, 19.104], [-23.913, -8.306, 19.048], [-14.521, -5.633, 19.058], [-18.457, -9.698, 19.078], [-17.243, -4.972, 19.106], [-21.175, -8.992, 19.057], [-22.728, -3.551, 19.079], [-26.625, -7.658, 19.055], [-21.975, -6.237, 19.028], [-17.972, -2.233, 19.038], [-16.508, -7.702, 19.035], [-12.552, -3.583, 18.982], [-18.429, -3.806, 21.45], [-22.344, -7.875, 21.45], [-23.91, -2.449, 21.45], [-27.826, -6.518, 21.45], [-17.646, -6.518, 21.45], [-21.561, -10.587, 21.45], [-23.127, -5.162, 21.45], [-27.042, -9.231, 21.45], [-20.386, -5.84, 21.45], [-24.302, -9.909, 21.45], [-25.868, -4.484, 21.45], [-29.783, -8.553, 21.45], [-15.688, -4.484, 21.45], [-19.603, -8.553, 21.45], [-21.169, -3.128, 21.45], [-25.085, -7.197, 21.45], [-16.079, -6.066, 23.806], [-19.995, -10.135, 23.806], [-21.561, -4.71, 23.806], [-25.476, -8.779, 23.806], [-16.862, -3.354, 23.806], [-20.778, -7.423, 23.806], [-22.344, -1.997, 23.806], [-26.26, -6.066, 23.806], [-14.122, -4.032, 23.806], [-18.037, -8.101, 23.806], [-19.603, -2.675, 23.806], [-23.519, -6.744, 23.806], [-18.82, -5.388, 23.806], [-22.736, -9.457, 23.806], [-24.302, -4.032, 23.806], [-28.217, -8.101, 23.806]]}, "work_of_adhesion_is_capped": "The calculated work to part is larger than the metal's own work of cohesion, so the work of adhesion is the latter. The work to part is the interface's, and a margin of under about 0.1 J/m² doesn't settle which would break first.", "run_times": ["search of a film's placings with PET-MAD (181 atoms): 130 s on 16 vCPUs (AMD EPYC).", "r²SCAN+rVV10 relaxation of a slab, 5 runs (64 to 181 atoms): 62 to 585 s each on 16 vCPUs (AMD EPYC, Intel Xeon)."]}